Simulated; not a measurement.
{"formula": "CrMoF6", "space_group": "R-3", "property": "lattice thermal conductivity", "of": {"temperature_K": 600}, "method": {"name": "the phonons' Boltzmann equation with three-phonon, four-phonon and isotope scattering but none by spins, and wave-like tunnelling between branches, on forces from r²SCAN+U", "program": "The DFT code, phono3py 4.13 and FourPhonon 1.3, with our own scripts for the force constants", "known_error": "In our test of r²SCAN near 300 K on 44 crystals that are bonded in three dimensions, it lay typically 13% above single crystals' measured values and 50% above polycrystals', and one in ten was off by a factor of 2. None of those was a metal or a magnet, or held hydrogen."}, "notes": ["Cr and Mo are ordered here on sites with like surroundings, over which a real sample may mix them at random. The conductivity is the ordered model's. Scattering by disorder is left out, so the disordered alloy's may be several times lower, above all where it mixes unlike masses.", "The conductivity is a mean over directions, for the perfect lattice as it is at 0 K, whether or not that survives to this temperature.", "The force constants were fitted to the forces in 170 randomly displaced supercells, with Born charges found by perturbation theory with PBEsol+U, on the crystal as relaxed in that, with a U of 2.8 eV on Cr and 4.38 eV on Mo.", "The forces are those of the ferrimagnetic state that was calculated, at 0 K. Heat that the spins carry is left out, and so is their scattering of phonons. That scattering would lower the lattice's part, above all where the spins are disordered. In our test at 300 K, MnF₂, MnO and MnTe, and NiO and Fe₂O₃ with a U, came out at 0.7 to 1.4 times their measured conductivities, but Cr₂O₃ at 3.4 times.", "The strongest bonds set the cubic forces' share, which says little of a loosely held atom.", "The carriers' medians are weighted by the heat that each mode carries, and that of the free path needn't be the product of the other two. These medians follow whichever modes still carry the heat, so more scattering can raise them.", "Branches are counted from the lowest at each wavevector.", "The phonons' mesh has 1,089 wavevectors, and a listed mode's share of the heat is that of all its equivalent wavevectors together. The modes nearest Γ also stand for the longer waves that the mesh misses, so their shares, and those of the lowest frequencies, depend on the mesh. The four-phonon rates are sampled at random, so the lifetime and share of a mode that is scattered mostly that way can be far off.", "Tunnelling between branches is in the conductivity, and is left out of the shares of the heat and of the medians.", "The grains' walls are taken to scatter every phonon. The values by axis within one grain have the bulk crystal's tunnelling.", "The heat capacity and the diffusivity too are the vibrations' alone.", "Wavevectors q are in the reciprocal axes of the conventional cell.", "The remaining notes are on the crystal's structure and ground state.", "The gap in r²SCAN+U may be too narrow, but a U on Mo or W can also open a gap in a crystal that is really a metal.", "r²SCAN+U can choose the wrong magnetic order, or give one to a crystal that really has none."], "structure": {"cell": {"a": 5.067, "c": 13.883}, "sites": [["Cr", "3a", 0, 0, 0], ["Mo", "3b", 0, 0, 0.5], ["F", "18f", 0.0156, 0.3725, 0.7467]], "relaxed_in": "r²SCAN+U (U = 1 eV on Cr and 2.7 eV on Mo)", "starting_structure": "a calculated one from the Materials Project"}, "values": {"conductivity_W_per_m_K": 5.4, "conductivity_by_axis_W_per_m_K": {"a": 4.7, "b": 4.7, "c": 6.8}, "isotopically_pure_conductivity_W_per_m_K": 5.4, "conductivity_in_100_nm_grains_W_per_m_K": 4.4, "conductivity_by_axis_within_one_100_nm_grain_W_per_m_K": {"a": 3.9, "b": 3.9, "c": 5.4}, "frequency_below_which_heat_is_carried_in_100_nm_grains_cm-1": {"50%": 74, "90%": 248}, "percent_of_heat_by_the_lowest_three_branches_in_100_nm_grains": 80, "lattice_thermal_diffusivity_mm2_per_s": 1.8, "isochoric_heat_capacity_MJ_per_m3_K": 3.04, "heat_carriers": {"median_free_path_nm": 16, "median_speed_km_per_s": 3.5, "median_lifetime_ps": 4.1, "percent_of_heat_capacity_that_carries_half_the_heat": 1.7}, "frequency_below_which_heat_is_carried_cm-1": {"50%": 65, "90%": 200}, "percent_of_heat_by_frequency_cm-1": {"0 to 50": 36, "50 to 100": 40, "100 to 150": 8, "150 to 200": 5, "200 to 250": 2, "250 to 300": 1, "300 to 350": 2, "over 350": 4}, "percent_of_heat_by_branch": {"1": 37, "2": 31, "3": 15, "4": 1, "5": 1, "6": 2, "7 to 24": 12}, "modes_that_carry_the_most_heat": [{"branch": 1, "at": "q = (1/11, 0, 0)", "equivalent_wavevectors": 6, "frequency_cm-1": 17, "speed_km_per_s": 4.2, "lifetime_ps": 34, "percent_of_heat": 4.5}, {"branch": 2, "at": "q = (1/11, 0, 0)", "equivalent_wavevectors": 6, "frequency_cm-1": 21, "speed_km_per_s": 4.6, "lifetime_ps": 26, "percent_of_heat": 4.2}, {"branch": 2, "at": "q = (0, 1/11, 1/3)", "equivalent_wavevectors": 6, "frequency_cm-1": 26, "speed_km_per_s": 4.0, "lifetime_ps": 22, "percent_of_heat": 2.7}, {"branch": 3, "at": "q = (1/11, 0, 0)", "equivalent_wavevectors": 6, "frequency_cm-1": 31, "speed_km_per_s": 5.4, "lifetime_ps": 12, "percent_of_heat": 2.6}, {"branch": 1, "at": "q = (0, 1/11, 1/3)", "equivalent_wavevectors": 6, "frequency_cm-1": 23, "speed_km_per_s": 2.9, "lifetime_ps": 26, "percent_of_heat": 1.6}, {"branch": 2, "at": "q = (2/11, −1/11, 1/3)", "equivalent_wavevectors": 6, "frequency_cm-1": 43, "speed_km_per_s": 4.8, "lifetime_ps": 8.6, "percent_of_heat": 1.2}, {"branch": 3, "at": "q = (1/11, 0, 1/3)", "equivalent_wavevectors": 6, "frequency_cm-1": 49, "speed_km_per_s": 5.1, "lifetime_ps": 5.5, "percent_of_heat": 1.1}, {"branch": 2, "at": "q = (1/11, 1/11, 1/3)", "equivalent_wavevectors": 6, "frequency_cm-1": 36, "speed_km_per_s": 4.0, "lifetime_ps": 11, "percent_of_heat": 1.0}], "heat_capacity_weighted_anharmonic_linewidth_percent_of_frequency": 4.0, "cubic_forces_at_classical_thermal_displacements_percent_of_harmonic": 26, "four_phonon_percent_of_heat_carrying_phonons_scattering": 15, "tunnelling_percent_of_conductivity": 9}, "ground_state": {"method": "r²SCAN+U", "program": "dft", "energy_above_hull_meV_per_atom": 0, "magnetic_order": "ferrimagnetic"}, "notes_on_the_results": {"notes": ["The conductivity would be 17% higher without four-phonon scattering, and 1% lower in the relaxation-time approximation.", "Our own correction for the longest sound waves, which phono3py's mesh samples poorly, gives 8% of the conductivity.", "Tunnelling isn't calculated again for the mean values without four-phonon scattering, with one isotope of each element and in grains, but is held at 0.47 W/(m K).", "By the fitted force constants, the lowest optical mode at Γ is 140 cm⁻¹, with 100% of its kinetic energy on F; and the lowest mode of the waves that double the cell, at q = (0, 1/2, 1), is 83 cm⁻¹, with 44% of its kinetic energy on Mo, 36% on F and 21% on Cr.", "A separate calculation of its harmonic spectrum, by frozen waves, found no imaginary mode at its own wavevectors.", "The remaining notes are on the crystal's structure and ground state.", "The crystal's relaxation began in space group P-1 with 8 atoms in the primitive cell, and ended within 0.03 Å of the higher symmetry of space group R-3."]}, "run_times": {"this_property": ["Drawing of randomly displaced supercells: 1 s on 4 vCPUs (Intel Xeon).", "r²SCAN+U single point, 112 runs (spin-polarised): from 6 s (40 atoms, 2×2×2 k-mesh) to 23 s (40 atoms, 16 k-points) on 16 vCPUs, summing to 26 min.", "r²SCAN+U single point, 62 runs (spin-polarised): from 16 s (24 atoms, 9 k-points) to 33 s (40 atoms, 6 k-points) on 4 vCPUs (AMD EPYC), summing to 23 min.", "PBEsol+U single point, 2 runs (8 atoms, spin-polarised): 9 s (108 k-points) and 12 s (432 k-points) on 4 vCPUs (AMD EPYC).", "PBEsol+U relaxation (8 atoms, 108 k-points, spin-polarised, 7 steps): 11 s on 16 vCPUs (AMD EPYC).", "PBEsol+U single point with band energies, 2 runs (8 atoms, 432 k-points, spin-polarised): 15 s (bands at 22 k-points) and 17 s (bands at 92 k-points) on 4 vCPUs (AMD EPYC).", "PBEsol+U DFPT permittivity and Born charges with their ground state (8 atoms, 98 k-points, spin-polarised): 23 s on 16 vCPUs (AMD EPYC).", "phono3py and FourPhonon, phonon Boltzmann transport with three-phonon scattering and randomly sampled four-phonon processes, after a fit of force constants to given forces (8 atoms, 1,089 three-phonon q-points): 3.0 min on 16 vCPUs (Intel Xeon).", "Together these used 9.5 vCPU-hours."]}}